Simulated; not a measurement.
{"title": "Diffusion of Mg through NiSi, by Si vacancies", "series": ["Guests in NiSi, on the Si site", "Mg in silicides, on a non-metal's site"], "method": "Plane-wave PAW DFT in our DFT code, in a neutral periodic cell of the ideal crystal, of fixed size, at 0 K, with no zero-point energy or spin–orbit coupling. The learned potential PET-MAD-S 1.6 proposed starting structures, and gives none of the values. r²SCAN relaxed them with quicker settings: a 2×2×2 k-mesh, a smearing of 0.2 eV, coarser grids, larger cores for a host's late metals, and plane waves that fade out around 390 eV. r²SCAN's energies are single points at those structures, on a 6×6×6 mesh (interpolated from a coarser one) with that cutoff at 510 eV and a search for lower electronic and magnetic states, and are extrapolated from a smearing of 0.1 eV to none. PBEsol, RPBE and optB86b-vdW gave single points on the coarse mesh, with spin only where r²SCAN has moments and with those structures stretched to each one's own lattice, and take r²SCAN's correction for the mesh.", "search": "The potential found 19 forms and tried 108 paths between them. r²SCAN then made 16 relaxations, screened the saddles that could matter by single points, and made 12 climbing-image elastic bands, from bent starts. No saddle's vibrations were calculated. The search allows one vacancy, within 4.8 Å of the guest, and at most one host atom on a wrong site, so it leaves out clusters of vacancies. This is diffusion through the perfect lattice, while in a real film grain boundaries are often much faster.", "definitions": "The migration barrier is the highest saddle of the lowest path found on which the guest can travel without end, over the defect's lowest form. The pair has to travel as a whole, so the vacancy must also get round the guest, or leave it and come back. A binding energy is positive where the two attract. The activation energies are the highest saddle over the lone guest on its site, with and without the cost of making the vacancy, and hold at low temperature while few guests are paired. But where a vacancy costs less than the binding energy, most guests on these sites are paired in equilibrium, so the one with equilibrium vacancies counts from the pair, and equals the migration barrier. Clusters aren't allowed for. A guest that prefers another sort of site has to pay that difference too. A removed host atom goes to a reservoir at either of two limits. Each is where the host meets that pure element (face-centred cubic Ni; diamond-cubic Si) or, if that comes first, where the other element's vacancies cost nothing. Each method has its own limits, which are named as in r²SCAN. These are outer bounds, which ignore antisites, the host's other compounds and any that the guest would form. A relaxation volume is by how much the defect would swell the crystal at a fixed shape (which the bulk modulus also assumes), and directions are on the conventional cell's three axes.", "known_errors": "Against measurements, the main method's activation energies with equilibrium vacancies, taken at a pure element's chemical potential or midway between the two and not at these records' narrower limits, were 51% off on average (2.25 eV, and at worst 101% too high, for Mo in MoSi₂) for 10 cases in TiC, ZrC, NbC, NiAl, MoSi₂, TiSi₂, CoSi₂ and TiN, and 9 were too high. That misses our mark for the values. The other functionals erred alike. The cell's size and the search's limits explain a part. The rest, which wasn't tested, is probably that real samples are off stoichiometry, and diffuse by clusters of defects or along boundaries. So diffusion in a real film may be many decades faster. The barrier wasn't checked apart from the other terms. In tests, a final mesh 1.6 times as dense moved 9 barriers by 0.01 eV on average (0.4% of their size, and 0.03 eV at most), and 21 vacancies' formation energies by 0.03 eV on average (1.4% of their size, and 0.13 eV at most). Cells of twice the size moved 14 barriers by 0.09 eV on average (3.0% of their size, and 0.39 eV at most), and 12 vacancies' formation energies by 0.07 eV on average (2.3% of their size, and 0.29 eV at most). VASP in our DFT code's place moved 7 barriers by 0.01 eV on average (0.3% of their size, and 0.02 eV at most), and 4 vacancies' formation energies by 0.01 eV on average (0.3% of their size, and 0.02 eV at most). The search can miss a lower path or form. Of 53 routes that a test searched again, twice as hard and with other potentials, 4 ended with a saddle or a resting form over 0.1 eV lower, and 2 with one that much higher, by up to 23% of the barrier. Binding energies are less sure in proportion. The denser mesh moved 7 of them by 0.03 eV on average (9% of their size, and 0.06 eV at most), and the larger cells moved 10 by 0.04 eV (10%, and 0.14 eV at most).", "doubts": ["Some of these results are doubtful; see the notes after them."], "host": {"name": "NiSi", "structure": "MnP type", "space_group": "Pnma (62)", "r²SCAN lattice constants, Å": [5.113, 3.343, 5.57], "r²SCAN bulk modulus, GPa": 182, "supercell": "96 sites, at least 11.14 Å from their images", "formation energy, eV per atom": {"r²SCAN": -0.47, "PBEsol": -0.59, "RPBE": -0.46, "optB86b-vdW": -0.49}, "r²SCAN mean Bader charges, e": {"Ni": -0.53, "Si": 0.53}, "r²SCAN chemical potentials, in eV from the pure elements'": {"Ni-rich": {"Ni": 0.0, "Si": -0.95}, "Si-rich": {"Ni": -0.95, "Si": 0.0}}}, "values": {"migration barrier, eV": {"r²SCAN": 1.45, "PBEsol": 1.49, "RPBE": 1.33, "optB86b-vdW": 1.43}, "vacancy's formation energy, eV": {"against pure Si": {"r²SCAN": 1.65, "PBEsol": 2.08, "RPBE": 1.49, "optB86b-vdW": 1.74}, "Ni-rich": {"r²SCAN": 0.7, "PBEsol": 0.9, "RPBE": 0.56, "optB86b-vdW": 0.76}, "Si-rich": {"r²SCAN": 1.65, "PBEsol": 2.08, "RPBE": 1.49, "optB86b-vdW": 1.74}}, "activation energy with equilibrium vacancies, eV": {"Ni-rich": {"r²SCAN": 2.16, "PBEsol": 2.35, "RPBE": 1.93, "optB86b-vdW": 2.2}, "Si-rich": {"r²SCAN": 3.11, "PBEsol": 3.53, "RPBE": 2.85, "optB86b-vdW": 3.18}}, "binding energy of the lowest pair, eV": {"r²SCAN": -0.01, "PBEsol": 0.04, "RPBE": -0.03, "optB86b-vdW": 0.0}, "activation energy at a fixed concentration of vacancies, eV": {"r²SCAN": 1.46, "PBEsol": 1.45, "RPBE": 1.36, "optB86b-vdW": 1.44}, "r²SCAN binding energy of a pair 4.6 Å apart, eV": -0.01, "the path's highest hop that moves the guest": {"in which": "the guest moves 2.09 Å", "its top over the lowest pair, eV": {"r²SCAN": 0.31, "PBEsol": 0.34, "RPBE": 0.26, "optB86b-vdW": 0.35}}, "directions": "That barrier is for travel along [0 1 0] or any equivalent. A vacancy that goes further than 4.8 Å from the guest wasn't tried, and might open more directions at that barrier.", "migration barrier in all three dimensions (an upper bound), eV": {"r²SCAN": 1.74, "PBEsol": 1.95, "RPBE": 1.59, "optB86b-vdW": 1.76}, "agreement": "r²SCAN, PBEsol, RPBE and optB86b-vdW put the migration barrier from 1.33 to 1.49 eV, a spread of 11% of r²SCAN's value."}, "rates": {"about": "Each is log₁₀ of a rate in s⁻¹, as ν exp(−E/kT) with that functional's energy. ν is 4.5 THz, the frequency in a sine-shaped well of the limiting hop's r²SCAN height, length and mass. That leaves out the entropy and the number of equivalent hops, which can add two or more decades, and an error of 0.1 eV is 0.75 decades at 400 °C.", "one pair's passages over the highest saddle": {"100 °C": {"r²SCAN": -6.9, "PBEsol": -7.4, "RPBE": -5.3, "optB86b-vdW": -6.7}, "400 °C": {"r²SCAN": 1.8, "PBEsol": 1.5, "RPBE": 2.7, "optB86b-vdW": 1.9}, "800 °C": {"r²SCAN": 5.9, "PBEsol": 5.7, "RPBE": 6.4, "optB86b-vdW": 5.9}}}, "the lowest form, in r²SCAN": {"form": "The guest is on a site of Si, 0.3 Å from its centre. Empty site: Si (4.4 Å from the guest).", "guest's nearest atoms' distances, Å": {"Ni": [2.44, 2.47, 2.49, 2.53, 2.55, 2.63], "Si": [2.7, 2.78, 2.94, 2.96, 3.0, 3.15]}, "guest's Bader charge, e": 1.6, "guest's Bader volume, Å³": 5.2, "guest's moment, μB": 0.0, "relaxation volume, Å³": -2.6, "atoms around the guest (x y z from it, Å)": "Ni 1.01 1.96 -1.06; Ni -1.76 -1.71 -0.32; Ni 1.21 -1.84 -1.16; Ni -1.76 0.09 1.82; Ni -1.68 1.88 -0.33; Ni 0.89 0.08 2.47; Si 1.85 -1.60 1.14; Si 1.77 1.79 1.19; Si 2.51 0.09 -1.54; Si -2.55 0.09 -1.50; Si -0.69 -1.63 -2.42; Si -0.73 1.80 -2.48; Si 0.00 -3.17 0.22; Ni 0.85 0.10 -3.07; Si -0.03 3.44 0.30; Si -0.72 -1.54 3.03"}, "the highest saddle, in r²SCAN": {"on a hop in which": "an atom of Si moves 3.16 Å", "that atom's nearest atoms' distances, Å": {"Ni": [2.16, 2.16, 2.2, 2.31], "Si": [2.28], "Mg": [2.6]}, "guest's nearest atoms' distances, Å": {"Ni": [2.36, 2.46, 2.47, 2.51, 2.54, 2.62], "Si": [2.6, 2.69, 2.95, 2.96, 3.01]}, "guest's Bader charge, e": 1.6, "guest's Bader volume, Å³": 5.0, "guest's moment, μB": 0.0, "relaxation volume, Å³": 2.7, "atoms around the guest (x y z from it, Å)": "Ni 1.07 1.80 -1.10; Ni 1.00 -2.00 -1.02; Ni -1.67 1.78 -0.37; Ni -1.72 -0.26 1.81; Ni -1.73 -1.82 -0.36; Si -0.12 -2.42 0.95; Ni 0.92 -0.11 2.45; Si 1.83 1.58 1.18; Si 2.50 -0.12 -1.56; Si -2.53 -0.03 -1.53; Si 2.03 -1.77 1.34; Si -0.69 1.64 -2.51; Si -0.71 -1.80 -2.49; Ni 0.86 -0.08 -3.09; Si 0.02 3.24 0.28; Si -0.70 1.46 2.97"}, "path": {"about": "Energies here are r²SCAN's with the quicker settings, over form A, which is the lowest with the final ones. These hops can be repeated without end, and each round advances the guest by 1.67 Å along [0 1 0] on average.", "forms": {"A": {"energy, eV": 0.0, "form": "The guest is on a site of Si, 0.3 Å from its centre. Empty site: Si (4.4 Å from the guest)."}, "B": {"energy, eV": 0.07, "form": "The guest is on a site of Si, 0.31 Å from its centre. Empty site: Si (2.4 Å from the guest)."}, "C": {"energy, eV": 0.34, "form": "The guest is on a site of Si, 0.2 Å from its centre. Empty site: Si (3.3 Å from the guest)."}, "D": {"energy, eV": 0.25, "form": "The guest is on a site of Si, 0.17 Å from its centre. Empty site: Si (3.5 Å from the guest)."}, "E": {"energy, eV": 0.18, "form": "The guest is on a site of Si, 0.2 Å from its centre. Empty site: Si (4.7 Å from the guest)."}}, "hops": [{"from": "A", "to": "B", "in which": "an atom of Si moves 3.31 Å", "top, eV": 1.3}, {"from": "B", "to": "C", "in which": "an atom of Si moves 2.35 Å", "top, eV": 1.05}, {"from": "C", "to": "D", "in which": "an atom of Si moves 3.16 Å", "top, eV": 1.44}, {"from": "D", "to": "E", "in which": "an atom of Si moves 2.48 Å", "top, eV": 1.28}, {"from": "E", "to": "D", "in which": "an atom of Si moves 2.48 Å", "top, eV": 1.28}, {"from": "D", "to": "C", "in which": "an atom of Si moves 3.16 Å", "top, eV": 1.44}, {"from": "C", "to": "B", "in which": "an atom of Si moves 2.35 Å", "top, eV": 1.05}, {"from": "B", "to": "B", "in which": "the guest moves 2.09 Å", "top, eV": 0.31}, {"from": "B", "to": "A", "in which": "an atom of Si moves 3.31 Å", "top, eV": 1.3}]}, "notes_on_the_results": {"doubts": ["A host atom's hop limits the path, and atoms can take wrong sites well under its top. Cycles with two host atoms on wrong sites weren't tried, so the barrier is an upper bound."]}, "run_times": ["r²SCAN relaxation of the perfect supercell, in our DFT code (96 atoms): 26 s on 16 vCPUs (AMD EPYC).", "r²SCAN single points at the full cutoff, on the fine mesh with a search for lower electronic states, and on the coarse mesh, in our DFT code, 12 runs (95 to 96 atoms): 748 to 2,220 s each on 16 vCPUs (AMD EPYC, AMD EPYC 9755).", "single points in PBEsol, RPBE, optB86b-vdW, in our DFT code, 4 runs (95 to 96 atoms): 66 to 889 s each on 8 vCPUs (AMD EPYC).", "relaxations of a reference crystal or molecule in each functional, in our DFT code, 8 runs (1 to 8 atoms): 6 to 66 s each on 8 vCPUs (AMD EPYC).", "a search for forms and paths with the learned potential PET-MAD-S 1.6, which only proposes structures (95 atoms): 917 s on 8 vCPUs (AMD EPYC).", "a stretch of the search for the lowest path, which is many r²SCAN relaxations and elastic bands, in our DFT code (95 atoms): 1,249 s on 16 vCPUs (AMD EPYC).", "a search for single sites' forms with the learned potential PET-MAD-S 1.6, which only proposes structures, 2 runs (95 to 96 atoms): 43 to 268 s each on 4 vCPUs (AMD EPYC, Intel Xeon).", "r²SCAN relaxations of one site, in our DFT code, 2 runs (95 to 96 atoms): 25 to 129 s each on 8 vCPUs (AMD EPYC)."]}